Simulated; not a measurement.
{"formula": "VPd9Au2", "space_group": "P4/mmm", "property": "magnetic moments under pressure", "method": {"name": "r²SCAN, from cells of slightly less and more volume with the shape and atoms relaxed, at 0 K", "program": "dft", "known_error": "In our tests of r²SCAN on three strongly magnetic metals, the net moment's fall with pressure was within 12% of the measured one in two of them, but three times too small in YFe₂, and in 29 crystals whose d ln m/d ln V was 1 or more, another meta-GGA found no magnetic order in half, and typically differed by a factor of two in the rest."}, "notes": ["The values leave out spin–orbit coupling.", "The remaining notes are on the crystal's structure and ground state.", "r²SCAN can give a metal moments that are too large, or that the real one lacks, and can choose the wrong order."], "values": {"log_moment_slope_with_log_volume": 2.36, "hydrostatic_bulk_modulus_GPa": 178}, "structure": {"cell": {"a": 3.926, "c": 11.829}, "sites": [["V", "1a", 0, 0, 0], ["Pd", "1c", 0.5, 0.5, 0], ["Pd", "2e", 0, 0.5, 0.5], ["Pd", "2h", 0.5, 0.5, 0.3273], ["Pd", "4i", 0, 0.5, 0.1568], ["Au", "2g", 0, 0, 0.3309]], "relaxed_in": "r²SCAN", "starting_structure": "a calculated one from the Alexandria database"}, "ground_state": {"method": "r²SCAN", "program": "dft", "energy_above_hull_meV_per_atom": 14, "magnetic_order": "antiferromagnetic"}, "notes_on_the_results": {"notes": ["With 2% less and more volume (steps of 0.02 in ln V), and the shape and atoms relaxed, in the same magnetic order, the pressure changes by +3.76 and −3.36 GPa, which is a bulk modulus of 178 GPa. Each 1% of volume changes a by 0.32% and c by 0.35%.", "The integral of the spin density's size, which is 0.16 μB per atom, changes by −4.83% when squeezed and by +4.62% when stretched, so d ln m/d ln V is 2.36."]}, "run_times": {"this_property": ["r²SCAN relaxation in a fixed cell, 7 runs (24 atoms, 294 k-points, spin-polarised): from 61 s (4 steps) to 3.8 min (3 steps) on 16 vCPUs, summing to 17 min."]}}